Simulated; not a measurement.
{"formula": "Fe2Rh4InAl", "space_group": "P4/mmm", "property": "magnetic moments under pressure", "method": {"name": "r²SCAN, from cells of slightly less and more volume with the shape and atoms relaxed, at 0 K", "program": "dft", "known_error": "In our tests of r²SCAN on three strongly magnetic metals, the net moment's fall with pressure was within 12% of the measured one in two of them, but three times too small in YFe₂, and in 29 crystals whose d ln m/d ln V was 1 or more, another meta-GGA found no magnetic order in half, and typically differed by a factor of two in the rest."}, "notes": ["The remaining notes are on the crystal's structure and ground state.", "r²SCAN puts the magnetic metals Cr, Fe and Co too low in energy beside many of their compounds, so one that has been made can seem unstable, most of all where that element is among its competing phases.", "r²SCAN can give a metal moments that are too large, or that the real one lacks, and can choose the wrong order."], "values": {"log_moment_slope_with_log_volume": 0.39, "hydrostatic_bulk_modulus_GPa": 202}, "structure": {"cell": {"a": 4.225, "c": 6.331}, "sites": [["Fe", "1a", 0, 0, 0], ["Fe", "1d", 0.5, 0.5, 0.5], ["Rh", "4i", 0, 0.5, 0.2338], ["In", "1b", 0, 0, 0.5], ["Al", "1c", 0.5, 0.5, 0]], "relaxed_in": "r²SCAN", "starting_structure": "a calculated one from the Open Quantum Materials Database"}, "ground_state": {"method": "r²SCAN", "program": "dft", "energy_above_hull_meV_per_atom": 7, "magnetic_order": "ferromagnetic"}, "notes_on_the_results": {"notes": ["With 2% less and more volume (steps of 0.02 in ln V), and the shape and atoms relaxed, in the same magnetic order, the pressure changes by +4.24 and −3.85 GPa, which is a bulk modulus of 202 GPa. Each 1% of volume changes a by 0.34% and c by 0.32%.", "The integral of the spin density's size, which is 1.22 μB per atom, changes by −0.76% when squeezed and by +0.79% when stretched, so d ln m/d ln V is 0.39. The net moment changes by −0.043 and +0.046 μB per formula unit."]}, "run_times": {"this_property": ["r²SCAN relaxation in a fixed cell, 5 runs (8 atoms, 810 k-points, spin-polarised): from 13 s (1 step) to 33 s (3 steps) on 16 vCPUs, summing to 1.7 min."]}}